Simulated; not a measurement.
{"step": "Ru(dmbd)(CO)3* → Ru(CO)3* + dmbd*", "covered_by": "O*, 10 in the cell, or 5.9 a nm²", "abbreviations": {"dmbd": "2,3-dimethylbutadiene, C6H10"}, "face": "Ru(10-15)", "about": "Part of a network of reactions for the thermal atomic layer deposition of Ru on itself. The slab was cut from the crystal at rev-vdW-DF2's lattice (a = 2.711, c = 4.276 Å), and is 7.2 Å thick, with its lowest 50% of atoms held. It has narrow (0001) terraces, between steps of both close-packed sorts. In rev-vdW-DF2's tests of this slab with Cl, CO and an adatom, a finer k-mesh than the energies' moved an energy of adsorption by up to 0.01 eV (0.6%), a wider cell (where the site was the same) by 0.01 eV (0.6%), and more held layers by 0.13 eV (7.0%), where the percentages are of those energies' mean size.", "method": "Plane-wave PAW DFT in our DFT code. rev-vdW-DF2 made the structures and vibrations, from starts that learned potentials proposed, and r²SCAN+rVV10, optB88-vdW and RPBE are single points on those structures. optB88-vdW is close kin to rev-vdW-DF2, so their agreement shows little. RPBE has no dispersion, so it binds large fragments too weakly, to the slab and to each other. A star marks what is adsorbed. Energies are electronic, with no zero-point energy unless they say so. PET-MAD ran with D3 dispersion. The slab is Ru100, with its lowest 50 atoms held, in a cell of 1.69 nm² by 27.5 Å, with a dipole correction. Its k-mesh is 2×2 shifted for structures and 2×2 shifted for energies, which are extrapolated from a Gaussian smearing of 0.2 eV. Each energy had a search for lower electronic states. rev-vdW-DF2's also tested for a magnet, and the other methods have spin only where it found one. In a bond or a structure the slab's atoms are marked (s) and the layer's (l), and z is from the slab's highest atom under the layer alone. Atoms count as bonded within 1.22 times the sum of their covalent radii plus 0.1 Å, and hollows of different stacking aren't told apart. Wavenumbers are with the slab held still, so by the reduced mass the stretch of a bond to one of its atoms is too low, by up to about half where that atom is much the lighter. The layer is held still too, so the stretch of a heavy atom's bond to one of its light atoms can be several times too low. The layer's copies are spectators, and whatever the equation names is added to them. Every structure has that same count, which stay whole on the slab but are arranged anew, and its energy is taken against the layer alone, as its own search arranged it, which needn't be the lowest way. What is added can squeeze the spectators into the rest of a small cell, which can cost more than on a wide face at this coverage. Only a metal atom that is added, bare or in a complex, may bond to spectators, and not if one of its ligands is their like. Any other bond to one counts as another species, and so as another step. Whether such a layer would form, or last at a process's temperature, isn't tested here. Each reactant and product is at its lowest found, in a cell of its own with the whole layer. But Ru(dmbd)(CO)3* was sought by landing the free molecule, so a lower form may lie behind a barrier. A path may pass through such a form, and the values still count from the given one.", "the_layer_alone_in_rev-vdW-DF2": {"copies_by_their_bonds": {"O to 3 Ru": 8, "O to 2 Ru": 2}}, "search": "The learned potential PET-MAD began 64 scans, and refined the lowest. A further search put DFT's top on the clean face among the spectators. DFT tried only the lowest few paths, and a lower one may exist. Moves between sites, of the spectators too, are taken to be faster than the step.", "known_errors": ["Against 15 barriers of small molecules on Ru, Rh, Ir and NiAl, derived from measurements (three are those of functionals that match molecular beams, one of them RPBE), the mean absolute error was 0.41 eV (46% of the mean size) in rev-vdW-DF2, 0.50 (55%) in r²SCAN+rVV10, 0.35 (39%) in optB88-vdW and 0.16 (18%) in RPBE. On average rev-vdW-DF2 put the 7 from the gas 0.56 eV (77%) too low, the 5 splittings on the surface 0.29 eV (31%) too low and the 3 recombinations 0.28 eV (22%) too high. In rev-vdW-DF2, 29 differences between them of over 0.2 eV (0.87 on average) were 58% off, and 86% had the right sign. So rev-vdW-DF2 missed our pass mark (0.2 eV and 25%, with differences under 50% off and 85% right in sign). RPBE met it. Trends between faces are barely tested. No measured case had a halogen, a precursor or a large ligand, or was on Mo or a silicide.", "In all 26 whole reactions that were checked against tabulated enthalpies (of metal halides, carbonyls and RuO₄), all four methods put the way from the gaseous precursor to the film too far uphill, by a mean 1.6 to 1.9 eV a molecule (47% to 57% of the mean size). Their spread doesn't show this error, and how it's shared among the steps is unknown.", "That check is of clean faces. Among spectators only two values were checked, water's binding among O on Ru and CO's barrier to burning among O on Rh (with 0.44 of a layer, against the measured 0.5), and the mean absolute error was 0.18 eV (20% of the mean size) in rev-vdW-DF2, 0.33 (37%) in r²SCAN+rVV10, 0.18 (21%) in optB88-vdW and 0.27 (30%) in RPBE. These are too few for a pass.", "A lower arrangement may exist. A fragment that is no step's reactant has seldom had such a start.", "Of 161 random states and tops on covered faces, a search twice as long from another seed found one lower by over 0.1 eV for 29 (18%), by 1.12 eV at most, and only a higher one for 25. It found one for 1 of the 2 that had none.", "In 14 random cases with no spin in the narrower cells, VASP's r²SCAN+rVV10 gave the saddles' heights over their two ends within 0.008 eV of this program's on average (1.0% of their mean size), and 0.04 eV at worst."], "outcome": "The top is a saddle that was converged on DFT's forces, with a negative curvature along its mode. DFT relaxations from its two sides gave the structures before and after it. Those could stop at 0.05 eV/Å, so either may be a shelf and no true minimum. It's the highest point of a path of several stages, not all of which DFT followed.", "top_above_the_reactants_eV": {"covered": {"rev-vdW-DF2": 1.16, "r²SCAN+rVV10": 1.34, "optB88-vdW": 1.0, "RPBE": 0.87, "range": "0.47 eV, 43% of their mean size (0.34 eV without RPBE)"}, "clean": {"rev-vdW-DF2": 0.56, "r²SCAN+rVV10": 0.55, "optB88-vdW": 0.58, "RPBE": 0.59}}, "top_above_the_free_molecule_eV": {"covered": {"rev-vdW-DF2": -2.08, "r²SCAN+rVV10": -2.51, "optB88-vdW": -2.13, "RPBE": 0.63, "range": "3.14 eV, 171% of their mean size (0.43 eV without RPBE)", "signs": "differ, but only by RPBE's"}, "clean": {"rev-vdW-DF2": -4.29, "r²SCAN+rVV10": -5.05, "optB88-vdW": -4.09, "RPBE": -1.3}}, "rise_of_the_top_from_the_clean_face_eV": {"rev-vdW-DF2": 2.21, "r²SCAN+rVV10": 2.54, "optB88-vdW": 1.96, "RPBE": 1.93, "range": "0.61 eV, 28% of their mean size (0.58 eV without RPBE)", "signs": "agree"}, "entrance": "PET-MAD pressed the molecule through the layer onto the slab and lifted it off in several ways, and DFT relaxed only the highest point of the lowest one or two, with the height of its centre held and springs that keep its bonds from stretching far, which can raise it. A point whose layer then moved by over 0.8 Å is passed over, so the easiest way in may be lower. It lay 2.5 Å from the slab, and at -0.66 eV against the free molecule in rev-vdW-DF2. So no clear barrier over the gas was seen, but the potential may hide one further in. The layer moved by up to 0.3 Å in that relaxation, so a point further in may lie higher.", "rates": {"about": "By transition-state theory, at kT/h over the highest in free energy of the top and the two sides, with no tunnelling, diffusion or count of equivalent paths. Where two fragments meet, a constant is per site, and is to be multiplied by both coverages. The adsorbate's atoms vibrate harmonically on a rigid slab, with imaginary modes and those under 50 cm⁻¹ raised to that, which understates the entropy of what is loosely bound. They leave out the layer's own vibrations and the entropy of its arrangements. The products apart have no energy here, so no rise to them is counted.", "°C": [200, 300, 400], "forward": {"rev-vdW-DF2_zero_point_change_to_the_top_eV": -0.09, "rev-vdW-DF2_prefactor_over_the_top_at_300_°C_per_s": "2.1e+14", "log10_rate_constant_per_s": {"rev-vdW-DF2": [2.8, 4.9, 6.4], "r²SCAN+rVV10": [0.8, 3.3, 5.0], "optB88-vdW": [4.5, 6.3, 7.6], "RPBE": [5.8, 7.4, 8.6], "range": [5.0, 4.1, 3.6], "range_without_RPBE": [3.7, 3.0, 2.6]}}, "from_the_gas": {"about": "Of an ideal gas that is trapped at every collision, and then either leaves or takes this step, on 15 sites a nm². It assumes a free way to where the path begins, which may be a ready hole in the layer, so the real chance may be orders of magnitude lower.", "collisions_per_site_and_s_at_10_Pa": [4900.0, 4500.0, 4100.0], "log10_chance_per_collision_if_the_way_in_is_free": {"rev-vdW-DF2": [0.0, 0.0, 0.0], "r²SCAN+rVV10": [0.0, 0.0, 0.0], "optB88-vdW": [0.0, 0.0, 0.0], "RPBE": [-13.3, -12.1, -11.2], "range": [13.3, 12.1, 11.2], "range_without_RPBE": [0.0, 0.0, 0.0]}}}, "in_rev-vdW-DF2": {"apart": {"Ru(dmbd)(CO)3*": "Ru to 4 Ru; C to 2 Ru (×2); O to 1 Ru; C to 1 Ru; O to 2 Ru"}, "along_the_path": {"before": {"eV_against_the_top_on_the_structures_mesh": -0.44, "parting_Ru1–C2_Å": 2.37, "bonded": "Ru to 5 Ru; C to 2 Ru (×2); O to 1 Ru (×2); C to 1 Ru"}, "top": {"eV_against_the_top_on_the_structures_mesh": 0.0, "parting_Ru1–C2_Å": 3.02, "bonded": "Ru to 5 Ru; C to 2 Ru (×2); O to 1 Ru (×2); C to 1 Ru"}, "after": {"eV_against_the_top_on_the_structures_mesh": -0.11, "parting_Ru1–C2_Å": 3.86, "bonded": "Ru to 5 Ru; C to 1 Ru; C to 2 Ru (×2); O to 1 Ru (×2)"}}, "at_the_top": {"bonds_to_the_slab_Å": {"Ru1–Ru(s)": [2.64, 2.65, 2.68, 2.71, 2.72], "C18–Ru(s)": [2.17, 2.42], "O19–Ru(s)": [2.23], "C20–Ru(s)": [2.16], "C22–Ru(s)": [2.0, 2.25], "O23–Ru(s)": [2.17]}, "own_bonds_Å": {"C2–C5": 1.37, "C5–C6": 1.5, "C5–C10": 1.47, "C10–C11": 1.38, "C10–C14": 1.5, "Ru1–C18": 1.94, "C18–O19": 1.22, "Ru1–C20": 2.01, "C20–O21": 1.17, "Ru1–C22": 2.05, "C22–O23": 1.26}, "bader_charge_e": -0.81, "bader_charges_e": {"Ru1": 0.43, "C2": -0.09, "C5": 0.02, "C6": 0.02, "C10": 0.02, "C11": -0.11, "C14": 0.02, "C18": 0.56, "O19": -1.08, "C20": 0.8, "O21": -1.07, "C22": 0.38, "O23": -1.09}, "work_function_eV": {"the_layer_alone": 5.87, "with_it": 5.49}, "wavenumbers_cm-1": "36i 48 72 75 86 98 111 120 136 145 159 164 165 178 187 232 236 261 304 319 323 366 379 401 410 414 434 450 464 467 502 518 570 704 724 748 872 880 908 959 986 1000 1008 1021 1191 1281 1314 1344 1352 1364 1368 1409 1427 1432 1453 1502 1536 1546 1857 2928 2939 2975 2990 3022 3035 3055 3059 3146 3151", "to_the_nearest_spectators_Å": ["H13–O(l) 2.32", "H12–O(l) 2.34", "C20–O(l) 2.90"], "structure_Å": "Ru1 0.00 0.00 0.68; C2 1.33 -0.93 3.22; H3 2.29 -0.50 2.94; H4 0.60 -0.25 3.65; C5 1.12 -2.28 3.28; C6 -0.21 -2.79 3.77; H7 -0.73 -3.37 2.99; H8 -0.08 -3.47 4.63; H9 -0.86 -1.97 4.07; C10 2.12 -3.27 2.85; C11 3.41 -2.92 2.49; H12 4.15 -3.72 2.43; H13 3.80 -1.92 2.66; C14 1.74 -4.72 2.85; H15 2.55 -5.34 2.44; H16 1.53 -5.06 3.88; H17 0.82 -4.90 2.27; C18 -1.91 0.26 0.89; O19 -2.74 1.06 1.31; C20 0.30 1.67 1.76; O21 0.17 2.26 2.75; C22 0.89 -1.81 0.28; O23 0.58 -2.92 0.78; Ru(s) 0.59 -1.30 -1.63; Ru(s) -0.69 1.12 -1.61; Ru(s) -2.01 -1.13 -0.77; Ru(s) 2.55 -0.33 -0.10; Ru(s) 1.29 2.18 -0.09; Ru(s) -3.34 1.19 -0.83; Ru(s) -0.67 -3.55 -0.88; O(l) 4.32 -0.82 0.69; O(l) 5.65 -3.24 0.70; O(l) 1.75 3.95 0.72"}}, "notes": ["Ru(dmbd)(CO)3* is bound differently on the clean face (Ru to 5 Ru; C to 2 Ru (×2); C to 1 Ru (×2); O to 1 Ru (×2)), so the two faces' values are of unlike states."], "doubts": ["Some of these results are doubtful; see the notes after them."], "notes_on_the_results": {"doubts": ["On PET-MAD 18 of 112 starts of Ru(dmbd)(CO)3* on the clean face broke up, so it may split as it lands. Its state is only the lowest that stayed whole."]}, "run_times": ["a search for a fragment's layers with the learned potential PET-MAD (140 atoms): 4,876 s on 16 vCPUs (AMD EPYC).", "anneals by molecular dynamics, and relaxations with a learned potential, and not DFT (110 atoms): 48 s on one shared H100.", "relaxations with a learned potential, and not DFT (110 atoms): 1 s on one shared H100.", "rev-vdW-DF2 relaxation of a slab in our DFT code, 5 runs (110 atoms): 116 to 252 s each on 16 vCPUs (AMD EPYC).", "rev-vdW-DF2 single point on a slab in our DFT code, with a search for lower electronic states, 4 runs (110 to 133 atoms): 84 to 1,203 s each on 16 vCPUs (AMD EPYC, Intel Xeon).", "a search for a fragment's poses with the learned potential PET-MAD (123 atoms): 3,363 s on 16 vCPUs (Intel Xeon).", "a search for a step's saddles with the learned potential PET-MAD, 3 runs (123 to 133 atoms): 2,027 to 5,187 s each on 16 vCPUs (AMD EPYC).", "a search for a fragment's poses among spectators with the learned potential PET-MAD (133 atoms): 1,035 s on 16 vCPUs (AMD EPYC).", "rev-vdW-DF2 search for a saddle and its ends in our DFT code, with the learned potential PET-MAD choosing the steps (133 atoms): 15,085 s on 16 vCPUs (AMD EPYC).", "r²SCAN+rVV10 single point on a slab in our DFT code, with a search for lower electronic states, 2 runs (110 to 133 atoms): 303 to 519 s each on 16 vCPUs (AMD EPYC).", "optB88-vdW single point on a slab in our DFT code, with a search for lower electronic states, 2 runs (110 to 133 atoms): 130 to 210 s each on 16 vCPUs (Intel Xeon).", "RPBE single point on a slab in our DFT code, with a search for lower electronic states, 2 runs (110 to 133 atoms): 106 to 164 s each on 16 vCPUs (AMD EPYC, Intel Xeon).", "rev-vdW-DF2 force constants of an adsorbate by finite differences in our DFT code, 4 runs (133 atoms): 1,753 to 3,353 s each on 16 vCPUs (AMD EPYC, Intel Xeon)."]}